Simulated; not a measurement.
{"material": "amorphous SiO₂/largely crystalline HfO₂ with an oxide layer of 75% Ta and 25% Nb", "family": "dipole layers between amorphous silica and largely crystalline hafnia", "design": {"dopant": "Ta", "codopant": "Nb", "share": 25}, "added_cations_1e14_per_cm2": {"Nb": 1.81, "Ta": 5.44}, "method": "Learned potentials made this structure. NEP89 quenched the two films, and PET-MAD relaxed them, and then, with every mass set to 25 u, melted the middle of the stack at 5000 K, held it at 3200 K for 4.5 ps, cooled it to 1400 K in 9 ps and then to 100 K, and relaxed it. r²SCAN at 500 eV (PAW, Γ point, dipole correction) then relaxed it for up to 12 steps, towards 0.12 eV/Å. Atoms tagged 0 stayed where the potentials put them, and those tagged 2 moved as one body. The undoped stacks' and crystalline oxides' values were calculated beforehand in the DFT code, with the same PAW files. A threshold shift is the vacuum step of a blank, which is the same stack with a layer of HfO₂, less this stack's.", "check_against_measurements": "This method missed its check: for six elements, differences between mean shifts were 0.32 V off, where 0.25 was allowed and predicting no change gives 0.44. That supports a large change's direction, and not its size. The other quantities are unchecked. No measured shift was compared for Nb.", "limits": "There is no silicon channel, gate metal or fixed charge, and the layer was put at the interface by hand. The potentials have no explicit long-range electrostatics. PET-MAD's energies favour large dipoles more than r²SCAN's do, so it probably exaggerates differences between layers. The slab's free faces can set its gap. The melt's height is fixed by an assumed volume for each oxide, which the added thickness mostly repeats.", "note": "This is one small glass. Its step scatters from glass to glass by 0.6 to 1.2 V, depending on the layer, so only the mean of many is a prediction. A state's shares are as the DFT code divides it among the atoms, and another division would give other shares.", "zero_of_the_shifts": "The blank only adds HfO₂ to HfO₂, which should shift nothing, yet its vacuum step lies 0.26 ± 0.05 V from that of the stack with no layer, for an unknown cause. So the zero of these shifts is unsure by about that much, and those from the blank were mostly more negative than the measured ones. This layer's mean shift is negative from the blank and positive from the stack with no layer, so the calculation doesn't show which way it moves a threshold.", "threshold_shift_of_all_cells_V": {"mean": -0.196, "standard_error": 0.076, "cells": 127, "mean_from_the_stack_with_no_layer": 0.067}, "r2SCAN": {"vacuum_step_hafnia_less_silica_eV": -1.298, "slab_gap_eV": 3.799, "highest_filled_state_shares": {"Si": 0.0, "O": 0.95, "Hf": 0.05, "Ta": 0.0, "Nb": 0.0}, "lowest_empty_state_shares": {"Si": 0.01, "O": 0.32, "Hf": 0.03, "Ta": 0.16, "Nb": 0.49}, "threshold_shift_V": -0.635, "largest_force_left_eV_per_angstrom": 0.107, "dopants": {"Nb": {"effective_coordination_number": 4.2, "oxygen_bond_angstrom": 1.91, "share_of_its_oxygens_on_Si": 0.2, "share_of_its_oxygens_on_Hf": 0.4}, "Ta": {"effective_coordination_number": 4.89, "oxygen_bond_angstrom": 1.926, "share_of_its_oxygens_on_Si": 0.41, "share_of_its_oxygens_on_Hf": 0.37}}, "Si_O_Si_bridges": 41, "oxygens_on_one_Si": 14, "O_O_bonds": 0}, "structure_from_the_learned_potentials": {"cell_angstrom": [10.5, 10.5, 30.0], "elements": "Si O O O O Si Si O O O Si O Si O O Si Si O Si Si O O O O O O O Si O O Si O O O O O O O Si O Si Si O O Si O Si O O O O Si O O O O Si O O O Si O O Si O O Si O O Si Si Si O Hf Hf O O O O O O O O Hf O Hf O O O O O Hf O Hf O Hf O O O O O Hf Hf O O Hf Hf O O O O O Hf Hf O O O O Hf Hf O O O O Hf Hf O O O O Hf Hf O O Hf Hf O Hf Hf O O O Hf O Ta O O Ta O O Nb Ta Nb O Ta O O O O O Ta O O O O O Ta O O O O O", "tags": "0000010110110111001010101011001011000011011001010110110111100001101001002212221211111122212121211221211122121112221111221221121112222221122122111111111111111111111111111111", "positions_angstrom": [[2.89, 8.423, 5.94], [7.888, 6.806, 6.288], [8.286, 2.009, 7.266], [9.665, 8.575, 5.792], [4.387, 8.602, 5.365], [4.719, 5.546, 13.711], [6.776, 9.222, 8.822], [4.51, 3.959, 9.81], [4.74, 7.045, 14.338], [8.072, 8.752, 7.958], [0.682, 7.246, 13.72], [0.234, 10.022, 10.622], [1.938, 3.24, 7.007], [7.037, 10.394, 9.896], [9.174, 3.75, 13.321], [9.544, 5.799, 9.989], [1.843, 8.073, 8.481], [3.144, 2.26, 6.527], [9.065, 5.347, 12.83], [1.388, 6.0, 6.482], [5.562, 1.783, 10.724], [4.971, 0.527, 5.775], [0.102, 5.883, 13.034], [1.742, 9.541, 5.583], [9.571, 1.397, 11.763], [8.966, 5.626, 8.476], [8.586, 5.444, 11.267], [1.888, 1.551, 15.777], [0.643, 9.047, 7.94], [0.4, 2.81, 6.703], [0.054, 1.11, 10.41], [2.182, 4.626, 6.244], [4.643, 9.558, 10.476], [0.7, 1.652, 14.571], [7.006, 9.18, 5.53], [5.868, 2.868, 6.219], [1.496, 6.551, 8.013], [10.315, 5.756, 6.184], [0.592, 8.464, 10.902], [6.37, 7.862, 9.627], [8.16, 8.385, 6.363], [5.792, 0.179, 10.953], [6.079, 10.324, 12.512], [10.125, 0.452, 6.312], [8.85, 5.644, 6.853], [1.208, 2.238, 10.727], [0.329, 9.528, 6.402], [1.974, 8.233, 10.065], [4.987, 1.571, 8.278], [3.385, 4.955, 14.482], [0.837, 8.305, 12.484], [9.874, 1.693, 7.284], [8.35, 1.285, 14.695], [5.454, 7.768, 12.12], [2.157, 7.042, 5.505], [8.088, 6.197, 13.742], [5.066, 7.933, 10.577], [2.428, 4.687, 10.972], [10.078, 7.332, 10.29], [5.635, 9.435, 7.695], [4.702, 1.822, 6.686], [6.578, 3.609, 8.581], [3.113, 8.473, 7.557], [3.965, 5.141, 10.756], [7.114, 8.546, 14.766], [1.97, 3.516, 8.592], [1.45, 3.741, 10.094], [10.328, 1.296, 8.769], [8.047, 4.34, 6.389], [5.44, 2.72, 9.378], [7.188, 3.207, 7.111], [5.518, 9.542, 6.081], [3.431, 2.128, 22.808], [10.43, 0.658, 24.201], [10.436, 10.051, 20.464], [6.927, 2.128, 22.812], [5.176, 4.615, 24.578], [5.182, 7.056, 24.628], [5.099, 8.741, 20.936], [5.183, 9.865, 24.574], [10.048, 7.797, 14.761], [6.831, 6.271, 18.933], [8.694, 8.762, 20.853], [3.509, 10.182, 20.447], [3.463, 6.321, 19.157], [10.27, 4.888, 20.476], [10.428, 4.656, 22.62], [10.425, 7.379, 22.815], [10.436, 9.907, 22.616], [6.976, 1.021, 18.89], [1.683, 9.862, 24.572], [5.202, 7.406, 19.352], [3.428, 4.656, 22.622], [3.405, 4.788, 20.509], [10.429, 2.13, 22.814], [6.918, 4.948, 20.552], [1.804, 8.748, 20.901], [3.429, 7.377, 22.818], [8.677, 4.615, 24.576], [0.066, 8.439, 19.086], [6.933, 7.375, 22.809], [1.533, 2.267, 19.114], [4.076, 9.897, 16.872], [1.418, 6.11, 20.387], [1.683, 1.804, 24.624], [3.432, 0.658, 24.199], [5.247, 2.279, 19.259], [8.675, 7.06, 24.635], [1.809, 0.774, 20.492], [8.66, 0.734, 20.832], [8.745, 3.476, 20.988], [3.435, 9.902, 22.617], [6.929, 5.909, 24.205], [8.677, 3.245, 23.103], [5.12, 3.534, 20.959], [4.362, 7.835, 16.828], [4.022, 5.013, 16.816], [10.323, 0.933, 18.993], [6.928, 0.66, 24.203], [8.678, 8.495, 23.1], [5.201, 0.825, 20.764], [1.676, 4.612, 24.576], [8.683, 9.868, 24.568], [1.83, 7.013, 17.292], [8.632, 2.138, 19.358], [1.678, 8.493, 23.1], [2.349, 0.045, 16.144], [5.534, 2.765, 17.161], [1.46, 2.247, 17.144], [5.177, 1.808, 24.63], [5.178, 3.247, 23.103], [5.182, 8.493, 23.101], [1.673, 7.054, 24.63], [6.93, 9.905, 22.62], [10.424, 5.908, 24.206], [6.928, 10.15, 20.492], [1.58, 3.583, 20.904], [1.68, 3.246, 23.1], [3.426, 5.907, 24.208], [8.454, 2.617, 17.132], [8.677, 1.808, 24.63], [6.93, 4.653, 22.621], [8.529, 7.5, 19.12], [6.802, 8.765, 19.048], [9.623, 1.976, 13.589], [8.173, 5.525, 16.264], [10.318, 3.481, 18.928], [8.383, 7.271, 15.434], [8.563, 7.979, 17.131], [9.746, 5.825, 18.538], [9.439, 4.438, 17.144], [5.603, 8.845, 13.72], [3.203, 6.56, 16.021], [8.646, 6.084, 20.775], [6.911, 1.616, 16.225], [3.937, 0.72, 18.539], [5.905, 2.21, 14.828], [3.343, 8.824, 18.862], [4.746, 5.157, 12.164], [6.016, 0.064, 16.615], [4.588, 3.573, 15.591], [3.388, 3.302, 19.112], [5.187, 6.03, 20.848], [5.795, 4.636, 14.513], [4.386, 9.674, 14.761], [6.975, 3.501, 19.208], [1.806, 7.542, 19.166], [4.13, 6.654, 10.153], [0.234, 4.486, 16.019], [2.034, 7.159, 14.574], [0.088, 4.571, 10.073], [3.192, 2.364, 15.202]]}, "structure_after_r2SCAN": {"cell_angstrom": [10.5, 10.5, 30.0], "elements": "Si O O O O Si Si O O O Si O Si O O Si Si O Si Si O O O O O O O Si O O Si O O O O O O O Si O Si Si O O Si O Si O O O O Si O O O O Si O O O Si O O Si O O Si O O Si Si Si O Hf Hf O O O O O O O O Hf O Hf O O O O O Hf O Hf O Hf O O O O O Hf Hf O O Hf Hf O O O O O Hf Hf O O O O Hf Hf O O O O Hf Hf O O O O Hf Hf O O Hf Hf O Hf Hf O O O Hf O Ta O O Ta O O Nb Ta Nb O Ta O O O O O Ta O O O O O Ta O O O O O", "tags": "0000010110110111001010101011001011000011011001010110110111100001101001002212221211111122212121211221211122121112221111221221121112222221122122111111111111111111111111111111", "positions_angstrom": [[2.89, 8.423, 5.94], [7.888, 6.806, 6.288], [8.286, 2.009, 7.266], [9.665, 8.575, 5.792], [4.387, 8.602, 5.365], [4.698, 5.553, 13.528], [6.776, 9.222, 8.822], [4.455, 4.008, 9.664], [4.725, 6.996, 14.288], [8.072, 8.752, 7.958], [0.529, 7.232, 13.625], [0.214, 10.057, 10.62], [1.938, 3.24, 7.007], [6.993, 10.446, 9.854], [8.89, 3.788, 13.234], [9.536, 5.811, 9.968], [1.843, 8.073, 8.481], [3.144, 2.26, 6.527], [8.883, 5.374, 12.727], [1.388, 6.0, 6.482], [5.51, 1.855, 10.699], [4.971, 0.527, 5.775], [-0.074, 5.88, 12.94], [1.742, 9.541, 5.583], [9.396, 1.451, 11.606], [8.966, 5.626, 8.476], [8.484, 5.451, 11.15], [1.598, 1.595, 15.531], [0.643, 9.047, 7.94], [0.4, 2.81, 6.703], [0.01, 1.138, 10.395], [2.182, 4.626, 6.244], [4.533, 9.676, 10.244], [0.415, 1.689, 14.342], [7.006, 9.18, 5.53], [5.868, 2.868, 6.219], [1.496, 6.551, 8.013], [10.315, 5.756, 6.184], [0.546, 8.494, 10.862], [6.318, 7.932, 9.716], [8.16, 8.385, 6.363], [5.686, 0.236, 10.83], [5.874, 10.334, 12.385], [10.125, 0.452, 6.312], [8.85, 5.644, 6.853], [1.169, 2.258, 10.741], [0.329, 9.528, 6.402], [1.956, 8.26, 10.064], [4.987, 1.571, 8.278], [3.303, 4.934, 14.153], [0.738, 8.318, 12.436], [9.874, 1.693, 7.284], [8.06, 1.242, 14.527], [4.857, 7.904, 12.014], [2.157, 7.042, 5.505], [7.884, 6.297, 13.539], [4.859, 8.036, 10.423], [2.439, 4.712, 10.931], [10.053, 7.35, 10.244], [5.635, 9.435, 7.695], [4.702, 1.822, 6.686], [6.578, 3.609, 8.581], [3.113, 8.473, 7.557], [3.943, 5.212, 10.596], [6.939, 8.681, 14.487], [1.97, 3.516, 8.592], [1.438, 3.75, 10.093], [10.328, 1.296, 8.769], [8.047, 4.34, 6.389], [5.408, 2.76, 9.342], [7.188, 3.207, 7.111], [5.518, 9.542, 6.081], [3.07, 2.224, 22.481], [10.07, 0.754, 23.874], [10.103, 10.146, 20.143], [6.566, 2.224, 22.486], [4.815, 4.712, 24.251], [4.821, 7.153, 24.302], [4.725, 8.826, 20.587], [4.822, 9.961, 24.247], [9.902, 7.82, 14.644], [6.516, 6.358, 18.613], [8.353, 8.866, 20.537], [3.16, 10.255, 20.139], [3.112, 6.415, 18.871], [9.928, 4.993, 20.167], [10.067, 4.752, 22.294], [10.064, 7.475, 22.489], [10.075, 10.003, 22.29], [6.654, 1.107, 18.5], [1.323, 9.958, 24.245], [4.876, 7.479, 18.99], [3.067, 4.753, 22.295], [3.064, 4.887, 20.196], [10.068, 2.227, 22.488], [6.575, 5.043, 20.234], [1.448, 8.84, 20.589], [3.068, 7.473, 22.491], [8.316, 4.712, 24.25], [-0.273, 8.561, 18.767], [6.572, 7.471, 22.483], [1.183, 2.37, 18.825], [3.721, 9.914, 16.66], [1.076, 6.21, 20.106], [1.322, 1.9, 24.297], [3.071, 0.754, 23.872], [4.896, 2.374, 18.961], [8.314, 7.156, 24.309], [1.474, 0.869, 20.175], [8.296, 0.834, 20.497], [8.398, 3.578, 20.662], [3.074, 9.998, 22.29], [6.568, 6.005, 23.878], [8.316, 3.342, 22.776], [4.773, 3.63, 20.648], [4.195, 7.841, 16.726], [3.775, 4.967, 16.549], [9.99, 1.039, 18.686], [6.567, 0.756, 23.877], [8.318, 8.592, 22.774], [4.871, 0.923, 20.447], [1.316, 4.708, 24.25], [8.322, 9.964, 24.242], [1.597, 7.055, 16.983], [8.294, 2.242, 19.042], [1.318, 8.589, 22.774], [2.002, 0.087, 15.934], [5.224, 2.766, 16.876], [1.17, 2.37, 16.853], [4.816, 1.905, 24.304], [4.817, 3.344, 22.776], [4.821, 8.59, 22.775], [1.312, 7.15, 24.303], [6.569, 10.001, 22.293], [10.063, 6.004, 23.879], [6.578, 10.249, 20.164], [1.222, 3.677, 20.578], [1.319, 3.342, 22.774], [3.065, 6.003, 23.881], [8.134, 2.715, 16.839], [8.316, 1.904, 24.303], [6.569, 4.749, 22.295], [8.193, 7.603, 18.832], [6.463, 8.853, 18.746], [9.316, 1.998, 13.437], [7.843, 5.684, 16.056], [9.97, 3.587, 18.612], [8.16, 7.401, 15.207], [8.286, 8.155, 16.88], [9.478, 5.956, 18.251], [9.104, 4.547, 16.869], [5.311, 8.894, 13.58], [3.078, 6.548, 15.829], [8.303, 6.184, 20.471], [6.614, 1.572, 16.039], [3.632, 0.783, 18.24], [5.613, 2.113, 14.591], [2.913, 8.93, 18.532], [4.814, 5.292, 11.951], [5.674, 0.023, 16.348], [4.354, 3.513, 15.256], [3.052, 3.387, 18.813], [4.849, 6.111, 20.505], [5.699, 4.549, 14.304], [3.993, 9.609, 14.57], [6.621, 3.586, 18.9], [1.436, 7.61, 18.831], [4.051, 6.696, 9.901], [-0.104, 4.614, 15.745], [1.928, 7.093, 14.378], [0.08, 4.586, 10.082], [2.908, 2.347, 14.908]]}, "run_times": ["melt and quench of 2 cells with the learned potential PET-MAD, 64 runs (172 atoms): 3,466 to 6,627 s each on 4 vCPUs (AMD EPYC, Intel Xeon).", "r²SCAN relaxation, 128 runs (172 atoms): 137 to 808 s each on 16 vCPUs (AMD EPYC, Intel Xeon).", "HSE06 single point, 4 runs (172 atoms): 474 to 618 s each on 16 vCPUs (AMD EPYC)."]}